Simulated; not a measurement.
{"formula": "YMg2Pd9", "space_group": "R-3m", "property": "electric field gradients and quadrupole couplings", "method": {"name": "r²SCAN", "program": "our DFT code", "known_error": "In our tests on 74 crystals, 83 quadrupole couplings of various elements lay typically 10% from the measured ones, and within 25% four times in five, though small ones can be far off."}, "notes": ["The gradients are for atoms at rest. Vzz is the tensor's principal value of largest size. A coupling is the size of eQVzz/h, for the isotope's tabulated quadrupole moment Q (Stone, IAEA, INDC(NDS)-0833, 2021). A site's number counts its element's sites in the structure's order."], "caution": "Some of these results are doubtful; see the notes after them.", "values": {"sites": {"Y": {"Vzz_1e21_V_per_m2": 8.25, "asymmetry": 0.0}, "Mg": {"Vzz_1e21_V_per_m2": 0.14, "asymmetry": 0.0, "Vzz_axis": "along c", "isotope": "25Mg", "quadrupole_coupling_size_MHz": 0.684, "highest_NQR_line_MHz": 0.205}, "Pd1": {"Vzz_1e21_V_per_m2": -4.46, "asymmetry": 0.0, "isotope": "105Pd", "quadrupole_coupling_size_MHz": 71.1, "highest_NQR_line_MHz": 21.3}, "Pd2": {"Vzz_1e21_V_per_m2": -5.49, "asymmetry": 0.0, "isotope": "105Pd", "quadrupole_coupling_size_MHz": 87.6, "highest_NQR_line_MHz": 26.3}, "Pd3": {"Vzz_1e21_V_per_m2": 5.16, "asymmetry": 0.78, "isotope": "105Pd", "quadrupole_coupling_size_MHz": 82.4, "highest_NQR_line_MHz": 22.6}}}, "structure": {"cell": {"a": 5.223, "c": 26.269}, "sites": [["Y", "3a", 0, 0, 0], ["Mg", "6c", 0, 0, 0.1441], ["Pd", "3b", 0, 0, 0.5], ["Pd", "6c", 0, 0, 0.3335], ["Pd", "18h", 0.1649, 0.8351, 0.247]], "relaxed_in": "r²SCAN", "starting_structure": "a guess, made by putting other elements into a known structure and scaling its cell"}, "ground_state": {"method": "r²SCAN", "program": "our DFT code", "energy_above_hull_meV_per_atom": 141, "magnetic_order": "none"}, "notes_on_the_results": {"notes": ["At Mg, a coarser mesh of k-points changes the gradient by 5%.", "The gradient at Pd1, Pd2 and Pd3 is what is left of large parts that cancel. In our repeats of gradients over 0.3 × 10²¹ V/m² that passed our other checks, our DFT code's and VASP's sizes differed by over a quarter at 3 of 36 sites of Pd and 12 of 55 of Pt.", "At Y, Pd1, Pd2 and Pd3, a coarser mesh of k-points may change the gradient by up to a quarter, or by 0.04 × 10²¹ V/m² where it is small.", "The remaining notes are on the crystal's structure and ground state.", "Another structure of this formula, one from Alexandria in space group P4/mmm, lies 123 meV per atom below the crystal."]}, "run_times": {"this_property": ["Our DFT code, r²SCAN single point with electric field gradients (12 atoms, 864 k-points): 16 s on 16 vCPUs (Intel Xeon).", "Our DFT code, r²SCAN single point with electric field gradients (12 atoms, 500 k-points): 26 s on 4 vCPUs (Intel Xeon).", "Together these used 6.0 vCPU-minutes."]}}